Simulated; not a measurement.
{"step": "CH3C(C)NCHC* + O* → CH2C(C)NCHC* + OH*", "face": "Ni(111)", "about": "Part of a network of reactions for the thermal atomic layer deposition of Ni on itself. The slab was cut from the crystal at rev-vdW-DF2's lattice (a = 3.497 Å), and is 6.1 Å thick, with its lowest 50% of atoms held. It's a magnet in rev-vdW-DF2, with up to 0.7 μB on an atom, and the learned potentials that proposed its structures take no spin. In rev-vdW-DF2's tests of this slab with Cl, CO and an adatom, a finer k-mesh than the energies' moved an energy of adsorption by up to 0.01 eV (0.8%), a wider cell (where the site was the same) by 0.007 eV (0.4%), and more held layers by 0.01 eV (0.6%), where the percentages are of those energies' mean size. r²SCAN+rVV10 makes the clean slab a stronger magnet than rev-vdW-DF2 does (0.81 μB an atom against 0.65), and can stand apart on it: counted from CH₄ and H₂, it puts a C atom 0.48 eV higher, against at most 0.13 on the pure metals without spin.", "method": "Plane-wave PAW DFT in our DFT code. rev-vdW-DF2 made the structures and vibrations, from starts that learned potentials proposed, and r²SCAN+rVV10, optB88-vdW and RPBE are single points on those structures. optB88-vdW is close kin to rev-vdW-DF2, so their agreement shows little, and RPBE has no dispersion, so it binds large fragments too weakly. A star marks what is adsorbed. Each fragment is alone in its cell on a clean face, where a film that grows is crowded and rough. Energies are electronic, with no zero-point energy unless they say so. The slab is Ni64, with its lowest 32 atoms held, in a cell of 0.85 nm² by 22.5 Å, with a dipole correction. Its k-mesh is 2×2 shifted for structures and 3×3 shifted for energies, which are extrapolated from a Gaussian smearing of 0.2 eV. Each energy had a search for lower electronic states. rev-vdW-DF2's also tested for a magnet, and the other methods have spin only where it found one. Wavenumbers are with the slab held still, so by the reduced mass the stretch of a bond to one of its atoms is too low, by up to about half where that atom is much the lighter. Reactants and products are each at their lowest found, and apart, from runs that aren't among those timed here. Atoms count as bonded within 1.22 times the sum of their covalent radii plus 0.1 Å, and hollows of different stacking aren't told apart.", "search": "The learned potential PET-MAD began 18 scans and 40 guesses with the bonds half made, and refined the lowest, which it also tried at 24 other places. Another learned potential climbed from 32 copies of the lowest tops. DFT tried 4 of the lowest paths, and a lower one may exist. Moves between sites and conformers are taken to be faster than the step. One calculator jumped between all these structures, which is the likely cause of any warning on its trajectory's energy.", "known_errors": ["Against 15 barriers of small molecules on Ru, Rh, Ir and NiAl, derived from measurements (three are those of functionals that match molecular beams, one of them RPBE), the mean absolute error was 0.41 eV (46% of the mean size) in rev-vdW-DF2, 0.50 (55%) in r²SCAN+rVV10, 0.35 (39%) in optB88-vdW and 0.16 (18%) in RPBE. On average rev-vdW-DF2 put the 7 from the gas 0.56 eV (77%) too low, the 5 splittings on the surface 0.29 eV (31%) too low and the 3 recombinations 0.28 eV (22%) too high. In rev-vdW-DF2, 29 differences between them of over 0.2 eV (0.87 on average) were 58% off, and 86% had the right sign. So rev-vdW-DF2 missed our pass mark (0.2 eV and 25%, with differences under 50% off and 85% right in sign). RPBE met it. Trends between faces are barely tested. No measured case had a halogen, a precursor or a large ligand, or was on Mo or a silicide.", "A random 162 steps were searched again on PET-MAD alone, about three times as hard and from another seed. In rev-vdW-DF2 its top was over 0.1 eV lower (about 14% of a typical barrier) in 24, and that much higher in 11. Only 10 of the lower ones were converged saddles that lead to the products, and those were at most 0.5 eV lower.", "As a test of the program alone, VASP made r²SCAN+rVV10 single points on the same structures for 1099 steps of smaller fragments without spin. Its barriers differed from our DFT code's by a mean 0.004 eV (0.6% of their mean size), and by at most 0.03."], "outcome": "The top is a saddle that was converged on DFT's forces, with a negative curvature along its mode. DFT relaxations from its two sides gave the structures before and after it. Those could stop at 0.05 eV/Å, so either may be a shelf and no true minimum.", "top_above_the_reactants_eV": {"rev-vdW-DF2": 1.22, "r²SCAN+rVV10": 1.19, "optB88-vdW": 1.26, "RPBE": 1.42, "range": "0.23 eV, 18% of their mean size (0.07 eV without RPBE)"}, "reaction_energy_eV": {"rev-vdW-DF2": 0.78, "r²SCAN+rVV10": 0.59, "optB88-vdW": 0.9, "RPBE": 1.28, "range": "0.69 eV, 78% of their mean size (0.31 eV without RPBE)", "signs": "agree"}, "rates": {"about": "By transition-state theory, at kT/h over the highest in free energy of the top and the two sides, with no tunnelling, diffusion or count of equivalent paths. Where two fragments meet, a constant is per site, and is to be multiplied by both coverages. The adsorbate's atoms vibrate harmonically on a rigid slab, with imaginary modes and those under 50 cm⁻¹ raised to that, which understates the entropy of what is loosely bound.", "°C": [200, 300, 400], "forward": {"rev-vdW-DF2_zero_point_change_to_the_top_eV": -0.14, "rev-vdW-DF2_prefactor_over_the_top_at_300_°C_per_s": "7.4e+11", "log10_rate_constant_per_s": {"rev-vdW-DF2": [0.4, 2.4, 3.8], "r²SCAN+rVV10": [0.7, 2.6, 4.0], "optB88-vdW": [-0.1, 2.0, 3.5], "RPBE": [-1.8, 0.6, 2.3], "range": [2.5, 2.0, 1.7], "range_without_RPBE": [0.8, 0.6, 0.5]}}, "backward": {"rev-vdW-DF2_zero_point_change_to_the_top_eV": -0.07, "rev-vdW-DF2_prefactor_over_the_top_at_300_°C_per_s": "5.7e+12", "log10_rate_constant_per_s": {"rev-vdW-DF2": [8.9, 9.6, 10.0], "r²SCAN+rVV10": [7.2, 8.2, 8.9], "optB88-vdW": [9.7, 10.2, 10.6], "RPBE": [12.1, 12.2, 12.3], "range": [4.9, 4.0, 3.4], "range_without_RPBE": [2.5, 2.0, 1.7]}}}, "in_rev-vdW-DF2": {"apart": {"CH3C(C)NCHC*": "C to 3 Ni (×2)", "O*": "O to 3 Ni", "CH2C(C)NCHC*": "C to 3 Ni (×3); C to 1 Ni", "OH*": "O to 3 Ni"}, "along_the_path": {"before": {"eV_against_the_top_on_the_structures_mesh": -1.08, "parting_C7–H10_Å": 1.1, "forming_H10–O11_Å": 2.83, "bonded": "C to 3 Ni (×2); O to 3 Ni"}, "top": {"eV_against_the_top_on_the_structures_mesh": 0.0, "parting_C7–H10_Å": 1.47, "forming_H10–O11_Å": 1.18, "bonded": "C to 3 Ni (×2); O to 3 Ni"}, "after": {"eV_against_the_top_on_the_structures_mesh": -0.34, "parting_C7–H10_Å": 3.04, "forming_H10–O11_Å": 0.97, "bonded": "C to 3 Ni (×2); O to 3 Ni"}}, "at_the_top": {"bonds_to_the_slab_Å": {"C1–Ni(s)": [1.85, 1.87, 1.88], "C6–Ni(s)": [1.84, 1.84, 1.9], "O11–Ni(s)": [1.91, 1.91, 1.93]}, "own_bonds_Å": {"C1–C2": 1.42, "C2–N4": 1.32, "N4–C5": 1.37, "C5–C6": 1.44, "C5–C7": 1.41, "H10–O11": 1.18}, "bader_charge_e": -1.44, "bader_charges_e": {"C1": -0.45, "C2": 0.57, "N4": -1.06, "C5": 0.45, "C6": -0.43, "C7": -0.14, "O11": -0.98}, "work_function_eV": {"clean": 5.33, "with_it": 5.16}, "d_band_centre_of_the_bonded_atoms_when_clean_eV": -1.46, "moment_of_the_cell_μB": {"clean": 41.45, "with_it": 39.0}, "largest_move_of_a_slab_atom_Å": 0.12, "wavenumbers_cm-1": "1350i 101 138 200 302 316 342 349 376 399 445 467 510 565 593 638 688 726 849 896 944 993 1137 1154 1216 1219 1307 1348 1368 1442 3006 3007 3117", "structure_Å": "C1 0.00 0.00 1.26; C2 0.15 0.18 2.66; H3 -0.56 -0.33 3.33; N4 1.05 0.93 3.27; C5 2.10 1.55 2.63; C6 2.39 1.29 1.24; C7 2.80 2.59 3.27; H8 2.51 2.83 4.30; H9 3.86 2.72 3.02; H10 2.47 3.68 2.34; O11 2.42 4.24 1.31; Ni(s) -0.05 -1.48 0.12; Ni(s) -1.30 0.67 0.10; Ni(s) 1.19 0.64 0.00; Ni(s) 2.43 2.77 0.05; Ni(s) 3.69 0.64 0.10; Ni(s) 1.14 4.97 0.10; Ni(s) 3.70 4.97 0.09"}}, "run_times": ["a search for a fragment's poses with the learned potential PET-MAD (74 atoms): 799 s on 16 vCPUs (Intel Xeon).", "a search for a step's saddles with the learned potential PET-MAD (75 atoms): 944 s on 16 vCPUs (AMD EPYC).", "rev-vdW-DF2 search for a saddle and its ends in our DFT code, with the learned potential PET-MAD choosing the steps, 2 runs (75 atoms): 877 to 1,420 s each on 16 vCPUs (AMD EPYC).", "rev-vdW-DF2 relaxation of a slab in our DFT code (64 atoms): 78 s on 16 vCPUs (AMD EPYC).", "rev-vdW-DF2 single point on a slab in our DFT code, with a search for lower electronic states, 3 runs (64 to 75 atoms): 145 to 488 s each on 16 vCPUs (AMD EPYC, Intel Xeon).", "r²SCAN+rVV10 single point on a slab in our DFT code, with a search for lower electronic states, 2 runs (64 to 75 atoms): 550 to 789 s each on 16 vCPUs (AMD EPYC, Intel Xeon).", "optB88-vdW single point on a slab in our DFT code, with a search for lower electronic states, 2 runs (64 to 75 atoms): 158 to 200 s each on 16 vCPUs (AMD EPYC).", "RPBE single point on a slab in our DFT code, with a search for lower electronic states, 2 runs (64 to 75 atoms): 316 to 510 s each on 16 vCPUs (Intel Xeon).", "searches for saddles and their ends with a learned potential, and not DFT (75 atoms): 16 s on one shared H100.", "rev-vdW-DF2 force constants of an adsorbate by finite differences in our DFT code, 2 runs (75 atoms): 644 to 790 s each on 16 vCPUs (AMD EPYC, Intel Xeon)."]}